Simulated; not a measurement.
{"formula": "CsI", "space_group": "Pm-3m", "property": "a first look at the mean thermal expansion and, from orthorhombic up, each axis's", "method": {"name": "quasi-harmonic phonons in a learned potential, starting from the crystal as relaxed in r²SCAN+rVV10", "program": "the learned potential PET-OMAD", "settings": {"potential": "PET-OMAD"}, "run_in": "PET-OMAD", "by_quantity": ["bulk modulus: PET-OMAD, Reuss's bound at 300 K, on a structure that the potential relaxed and DFT didn't", "Grüneisen parameter, linear thermal expansion: PET-OMAD, quasi-harmonic to first order, on a structure that the potential relaxed and DFT didn't, at 300 K", "heat capacity: PET-OMAD, quasi-harmonic to first order, at constant pressure, on a structure that the potential relaxed and DFT didn't, at 300 K"], "in_general": "The potential, not DFT, relaxes the crystal, whose phonons are calculated with it pulled and pushed. Grüneisen's relation gives the expansion, at the volume of 0 K. A potential's phonons can change erratically with strain. Which axis expands most is often wrong. The potential gives the forces and stresses. Our own scripts relax the crystal and take its compliance and force constants by finite differences, phonopy interpolates those, and the scripts sum over the modes.", "caveats": ["This first-order formula was chosen here over the full quasi-harmonic one because it matched measured expansions better, and this crystal may have been among those compared."]}, "structure": {"cell": {"a": 4.537}, "sites": [["Cs", "1a", 0, 0, 0], ["I", "1b", 0.5, 0.5, 0.5]], "relaxed_in": "r²SCAN+rVV10", "starting_structure": "a measured one from the Crystallography Open Database"}, "values": {"mean_linear_thermal_expansion_at_300_K_by_a_learned_potential_in_10⁻⁶/K": 54.2, "mean_linear_thermal_expansion_from_300_to_1000_K_by_a_learned_potential_in_10⁻⁶/K": null, "mean_Grüneisen_parameter_at_300_K_by_a_learned_potential": 2.11, "thermal_pressure_coefficient_at_300_K_by_a_learned_potential_in_MPa/K": 1.9, "Reuss_bulk_modulus_at_300_K_by_a_learned_potential_in_GPa": "9.5 (and 12.0 at 0 K without vibrations)", "heat_capacity_at_constant_pressure_at_300_K_by_a_learned_potential_in_J/(K·mol_of_atoms)": 27.4, "thermal_expansion_along_a_at_300_K_by_a_learned_potential_in_10⁻⁶/K": 54.2, "thermal_expansion_along_b_at_300_K_by_a_learned_potential_in_10⁻⁶/K": 54.2, "thermal_expansion_along_c_at_300_K_by_a_learned_potential_in_10⁻⁶/K": 54.2}, "notes_on_the_results": {"notes": ["Thermal expansion, quasi-harmonic to first order, in the learned potential PET-OMAD, which learned PBEsol. The potential itself relaxed the crystal, to 45.64 Å³ per atom, and every value here is for that structure, which DFT didn't relax. The phonons are on a dense mesh, with the crystal pulled and pushed a little. It leaves out electrons, spins, defects, melting and other changes of phase, and any anharmonicity beyond the modes' shift with strain.", "At 300 K the mean linear coefficient is 54.2 × 10⁻⁶/K. The mean coefficient is 52.1 at 100 K and 53.8 at 200 K. By 400 K its mean length has changed by over 1.7%, beyond which this first-order theory isn't trusted. At face value, and if the crystal stays solid, it gives an average of 54.3 from 300 to 1000 K, which isn't counted as a result. The modes and the stiffness are kept as at 0 K, so a real crystal's coefficient usually rises further when hot.", "At 300 K the coefficient is the mean Grüneisen parameter, 2.11, times the heat capacity, 0.90 J/(K cm³), over three times the bulk modulus, 11.7 GPa by Reuss's bound, all at the volume that zero-point motion gives at 0 K. The first two multiply to the thermal pressure coefficient, by which the pressure rises at fixed volume: 1.90 MPa/K.", "The lowest third of the modes, at 34 cm⁻¹ on average and with 68% of their kinetic energy on Cs, have a Grüneisen parameter of 1.88, and add 16.1 × 10⁻⁶/K to the mean coefficient. For the middle third (48 cm⁻¹, 55% on I) those are 2.13 and 18.2, and for the highest (62 cm⁻¹, 63% on I) 2.33 and 19.9.", "Zero-point motion changes the static crystal's volume by +0.57%, and warming to 300 K by a further +4.45%. That takes the bulk modulus from the static crystal's 12.0 GPa to 9.5. The heat capacity at 300 K is 24.8 J/(K·mol of atoms) at constant volume, and 27.4 at constant pressure."]}, "run_times": {"this_calculation": ["The learned potential PET-OMAD, relaxation (2 atoms): 10 s on 4 vCPUs (AMD EPYC).", "The learned potential PET-OMAD, relaxation, and quasi-harmonic phonons in supercells (2-atom unit cell): 19 s on 4 vCPUs (AMD EPYC).", "Together these used 1.9 vCPU-minutes."]}}